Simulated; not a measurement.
{"material": "amorphous SrO on GaP", "family": "amorphous insulators on silicon, germanium and other cubic channels", "design": {"channel": "GaP", "host": "Sr", "guest": null, "share": 0.1, "nitrogen": 0}, "what": "one periodic stack of amorphous SrO and GaP(001), with two interfaces", "formula": "Ga48Sr58O70P40", "method": "A stack is periodic, with two abrupt interfaces on GaP(001), and has no native oxide, interlayer, hydrogen or fixed charge. Both of the channel's faces end in Ga. The insulator has just enough extra anions to take the electrons of the faces' cut bonds. The insulator was melted and quenched between the faces by the learned potential PET-MAD, with every mass set to 25 u, under restraints that keep the channel whole, its back bonds free of anions, the anions apart and the film unpolarised. Then r²SCAN relaxed it for up to about eight steps at one k-point, with the channel's inner planes held, and lined up the two sides by the potentials at their atoms. The insulator's edges are medians over 6 cells of the glass alone, which PET-MAD quenched and r²SCAN relaxed. They are from PBE0 with 1/ε∞ of exact exchange, in one snapshot of PET-MAD's zero-point and 300 K vibrations. The channel's edges are HSE06's at r²SCAN's lattice, with the valence edge raised as spin–orbit coupling raises r²SCAN's. The code is our DFT code, but for the channel's lattice and spin–orbit shift and the glass's ε∞, which are VASP's.", "check_against_measurements": {"summary": "This method failed its check, against internal photoemission from one group on 12 channels and photoemission from seven groups on silicon. Between channels, a change in the insulator's conduction edge over the channel's valence edge was 0.68 eV off (root mean square), where 0.5 was allowed and predicting no change gives 0.70. A change of insulator was 0.69 eV off for electrons, against 0.64, and 0.87 for holes, against 0.92. Without silica, both were about twice as far off as predicting no change. Against internal photoemission, the conduction edges of insulators other than silica lay 0.5 eV too low on silicon, on average, and 0.5 eV too high on germanium. Barriers for holes were 0.7 eV too high on average, and Al₂O₃'s and HfO₂'s on silicon 0.9 to 2.3 eV too high. Nine of the alloy channels weren't compared, SiGe among them. The channel's gap, which the barrier for electrons subtracts, is unchecked, as are the density, the permittivity and the bonds.", "properties": {}}, "caveats": ["The potential feels no long-range field, and it sets where the ions near the interface end up, and so the interface's dipole. Melting eight pairs again in r²SCAN moved their mean barriers by up to 0.7 eV, and the standard errors leave that out.", "A stack has a gap if r²SCAN gives it over 0.3 eV at its one k-point. The others are averaged in, and the mean is unsound if they are the majority.", "By our own rule, a cell is partly crystallised if its cations' strongest Bragg peak is over half a perfect crystal's. Glassy ones have 0.15 to 0.4 of it, and some lie between.", "The hybrid's gaps of these glasses can miss those of real films by about 2 eV either way. Silica's is 9.9 eV against a measured 8.9 (Afanas'ev and Stesmans, 2000)."], "this_stack": {"electron_barrier_ev": 0.381, "hole_barrier_ev": 1.507, "r2scan_gap_at_one_k_point_ev": 2.174}, "mean_of_all_stacks": {"electron_barrier_ev": 0.47, "hole_barrier_ev": 1.418, "percent_with_a_gap": 100.0}, "partly_crystallised": false, "strongest_bragg_peak_of_the_cations": 0.263, "mean_atom_of_the_channel_faces": {"bonds_to_insulator_anions": 2.0, "bonds_to_insulator_cations": 0.0, "bonds_along_the_face": 0.0, "share_with_under_four_bonds": 0.0}, "largest_force_left_ev_angstrom": 0.047, "quench_ps": 13.8, "structure_from_learned_potential": {"lattice_angstrom": [[10.9, 0.0, 0.0], [0.0, 10.9, 0.0], [0.0, 0.0, 37.55]], "sites_fractional": [["Ga", 0.0402, 0.0542, 0.3641], ["Ga", 0.2684, 0.2619, 0.3581], ["Ga", 0.9518, 0.4611, 0.3631], ["Ga", 0.3029, 0.7963, 0.369], ["Ga", 0.5199, 0.0123, 0.3621], ["Ga", 0.7404, 0.2337, 0.3592], ["Ga", 0.4933, 0.4871, 0.3592], ["Ga", 0.7105, 0.7156, 0.3652], ["P", 0.1198, 0.3807, 0.3276], ["P", 0.3846, 0.1253, 0.3255], ["P", 0.1374, 0.8848, 0.3323], ["P", 0.3741, 0.6346, 0.3289], ["P", 0.6235, 0.3689, 0.3246], ["P", 0.8828, 0.123, 0.3258], ["P", 0.6271, 0.8693, 0.3271], ["P", 0.8651, 0.6209, 0.3288], ["Ga", 0.0014, 0.2525, 0.2897], ["Ga", 0.2528, 0.0012, 0.2906], ["Ga", 0.0025, 0.7525, 0.293], ["Ga", 0.2479, 0.5064, 0.2915], ["Ga", 0.5003, 0.2498, 0.2885], ["Ga", 0.7534, 0.9956, 0.2908], ["Ga", 0.4998, 0.7511, 0.2901], ["Ga", 0.748, 0.4988, 0.2897], ["P", 0.125, 0.125, 0.254], ["P", 0.375, 0.375, 0.254], ["P", 0.125, 0.625, 0.254], ["P", 0.375, 0.875, 0.254], ["P", 0.625, 0.125, 0.254], ["P", 0.875, 0.375, 0.254], ["P", 0.625, 0.625, 0.254], ["P", 0.875, 0.875, 0.254], ["Ga", 0.0, 0.0, 0.2177], ["Ga", 0.25, 0.25, 0.2177], ["Ga", 0.0, 0.5, 0.2177], ["Ga", 0.25, 0.75, 0.2177], ["Ga", 0.5, 0.0, 0.2177], ["Ga", 0.75, 0.25, 0.2177], ["Ga", 0.5, 0.5, 0.2177], ["Ga", 0.75, 0.75, 0.2177], ["P", 0.125, 0.375, 0.1814], ["P", 0.375, 0.125, 0.1814], ["P", 0.125, 0.875, 0.1814], ["P", 0.375, 0.625, 0.1814], ["P", 0.625, 0.375, 0.1814], ["P", 0.875, 0.125, 0.1814], ["P", 0.625, 0.875, 0.1814], ["P", 0.875, 0.625, 0.1814], ["Ga", 0.0, 0.25, 0.1451], ["Ga", 0.25, 0.0, 0.1451], ["Ga", 0.0, 0.75, 0.1451], ["Ga", 0.25, 0.5, 0.1451], ["Ga", 0.5, 0.25, 0.1451], ["Ga", 0.75, 0.0, 0.1451], ["Ga", 0.5, 0.75, 0.1451], ["Ga", 0.75, 0.5, 0.1451], ["P", 0.125, 0.125, 0.1089], ["P", 0.375, 0.375, 0.1089], ["P", 0.125, 0.625, 0.1089], ["P", 0.375, 0.875, 0.1089], ["P", 0.625, 0.125, 0.1089], ["P", 0.875, 0.375, 0.1089], ["P", 0.625, 0.625, 0.1089], ["P", 0.875, 0.875, 0.1089], ["Ga", 0.007, 0.0017, 0.0721], ["Ga", 0.2526, 0.2483, 0.0691], ["Ga", 0.9992, 0.5006, 0.0731], ["Ga", 0.2526, 0.7481, 0.0732], ["Ga", 0.5028, 0.9983, 0.072], ["Ga", 0.7493, 0.2505, 0.0723], ["Ga", 0.4983, 0.4931, 0.0712], ["Ga", 0.7522, 0.7478, 0.0746], ["P", 0.1177, 0.3822, 0.0341], ["P", 0.3922, 0.1156, 0.0295], ["P", 0.1366, 0.8756, 0.0358], ["P", 0.372, 0.6213, 0.0358], ["P", 0.6171, 0.3597, 0.0326], ["P", 0.8872, 0.1369, 0.0367], ["P", 0.6329, 0.8687, 0.0379], ["P", 0.8728, 0.6275, 0.0377], ["Ga", 0.9659, 0.2959, 0.9963], ["Ga", 0.2973, 0.9519, 0.9973], ["Ga", 0.9975, 0.7584, 0.0033], ["Ga", 0.2144, 0.5332, 0.9991], ["Ga", 0.5568, 0.1893, 0.9887], ["Ga", 0.7771, 0.9894, 0.0077], ["Ga", 0.5151, 0.7324, 0.0029], ["Ga", 0.7382, 0.5044, 0.0048], ["O", 0.0262, 0.2334, 0.6557], ["O", 0.9246, 0.1107, 0.7518], ["O", 0.4959, 0.2448, 0.9465], ["Sr", 0.2212, 0.5164, 0.4085], ["O", 0.9579, 0.3254, 0.8104], ["O", 0.1617, 0.0003, 0.8174], ["Sr", 0.1817, 0.5829, 0.9176], ["Sr", 0.8623, 0.1245, 0.8218], ["O", 0.3242, 0.12, 0.8833], ["Sr", 0.696, 0.9882, 0.7605], ["Sr", 0.8783, 0.7261, 0.7728], ["O", 0.174, 0.9739, 0.5768], ["Sr", 0.6116, 0.702, 0.6835], ["O", 0.7628, 0.7848, 0.407], ["Sr", 0.9058, 0.7273, 0.5044], ["O", 0.2342, 0.7375, 0.4105], ["Sr", 0.5464, 0.732, 0.4378], ["O", 0.6966, 0.4612, 0.8977], ["Sr", 0.6114, 0.829, 0.52], ["O", 0.8472, 0.4077, 0.9765], ["Sr", 0.4272, 0.7838, 0.5884], ["O", 0.5546, 0.9412, 0.8872], ["O", 0.2867, 0.4586, 0.9611], ["Sr", 0.7235, 0.4923, 0.5981], ["O", 0.2701, 0.3561, 0.5651], ["O", 0.9566, 0.1665, 0.5538], ["O", 0.5325, 0.4197, 0.7582], ["Sr", 0.1503, 0.1849, 0.8496], ["O", 0.6501, 0.3, 0.6312], ["Sr", 0.2917, 0.3164, 0.4993], ["O", 0.9999, 0.4844, 0.8991], ["Sr", 0.9405, 0.4694, 0.6679], ["Sr", 0.6754, 0.8799, 0.9381], ["O", 0.159, 0.164, 0.3853], ["O", 0.3897, 0.419, 0.6723], ["Sr", 0.7769, 0.9988, 0.4279], ["Sr", 0.2652, 0.2325, 0.9452], ["Sr", 0.8402, 0.5982, 0.9295], ["O", 0.0988, 0.649, 0.9772], ["O", 0.4817, 0.8538, 0.651], ["Sr", 0.1423, 0.5217, 0.5827], ["Sr", 0.6514, 0.2399, 0.4887], ["O", 0.987, 0.9948, 0.4068], ["Sr", 0.9154, 0.3647, 0.5295], ["Sr", 0.7411, 0.3696, 0.7764], ["O", 0.4358, 0.7247, 0.4933], ["O", 0.8838, 0.8779, 0.9809], ["O", 0.2224, 0.0118, 0.9573], ["Sr", 0.1526, 0.1889, 0.5923], ["O", 0.8463, 0.3416, 0.3834], ["Sr", 0.0105, 0.0138, 0.939], ["O", 0.9678, 0.1128, 0.881], ["Sr", 0.0669, 0.0146, 0.519], ["O", 0.5791, 0.9443, 0.5754], ["Sr", 0.8543, 0.139, 0.6927], ["Sr", 0.199, 0.9914, 0.434], ["O", 0.1612, 0.1456, 0.4763], ["Sr", 0.4291, 0.9106, 0.7183], ["Sr", 0.3472, 0.9104, 0.9141], ["Sr", 0.3712, 0.923, 0.83], ["Sr", 0.0511, 0.8049, 0.586], ["O", 0.344, 0.1547, 0.6303], ["Sr", 0.0326, 0.2874, 0.4397], ["O", 0.694, 0.7886, 0.7362], ["Sr", 0.8611, 0.2268, 0.6118], ["O", 0.8435, 0.3268, 0.4682], ["Sr", 0.5708, 0.4822, 0.8465], ["O", 0.8251, 0.898, 0.8103], ["Sr", 0.5571, 0.6553, 0.77], ["Sr", 0.3282, 0.4654, 0.7366], ["Sr", 0.0288, 0.3365, 0.7499], ["Sr", 0.1381, 0.0437, 0.756], ["Sr", 0.5012, 0.4679, 0.9366], ["O", 0.8578, 0.8537, 0.553], ["O", 0.1239, 0.49, 0.7048], ["O", 0.6787, 0.0754, 0.9741], ["O", 0.6436, 0.1132, 0.3837], ["Sr", 0.882, 0.307, 0.9126], ["O", 0.4732, 0.9797, 0.778], ["Sr", 0.2685, 0.9481, 0.6399], ["O", 0.3707, 0.3833, 0.3791], ["O", 0.7437, 0.5792, 0.805], ["Sr", 0.5657, 0.5306, 0.5163], ["O", 0.6004, 0.5919, 0.3864], ["Sr", 0.5716, 0.0644, 0.6367], ["O", 0.2409, 0.0004, 0.7003], ["O", 0.7747, 0.6291, 0.6475], ["Sr", 0.9287, 0.5153, 0.8401], ["O", 0.7876, 0.0241, 0.6313], ["O", 0.4208, 0.8433, 0.9751], ["O", 0.4183, 0.9074, 0.3901], ["O", 0.4099, 0.6791, 0.7211], ["O", 0.6398, 0.2258, 0.8208], ["O", 0.6046, 0.13, 0.7136], ["O", 0.0818, 0.6598, 0.5382], ["O", 0.631, 0.6248, 0.9773], ["Sr", 0.6047, 0.3438, 0.6934], ["Sr", 0.2738, 0.6255, 0.8384], ["Sr", 0.2742, 0.6169, 0.6727], ["O", 0.377, 0.4882, 0.8811], ["Sr", 0.7737, 0.4933, 0.4328], ["O", 0.9943, 0.5328, 0.4057], ["O", 0.4893, 0.3719, 0.4801], ["O", 0.0276, 0.2244, 0.9564], ["O", 0.2175, 0.7767, 0.8806], ["O", 0.224, 0.7057, 0.617], ["Sr", 0.2177, 0.6759, 0.4879], ["Sr", 0.9987, 0.7656, 0.4093], ["Sr", 0.4676, 0.1992, 0.7714], ["Sr", 0.4357, 0.3393, 0.6112], ["Sr", 0.6784, 0.8017, 0.8492], ["O", 0.7048, 0.3528, 0.5432], ["O", 0.0615, 0.8364, 0.4698], ["O", 0.0531, 0.6691, 0.8131], ["O", 0.2451, 0.2535, 0.7518], ["O", 0.5929, 0.6551, 0.5726], ["Sr", 0.5366, 0.1613, 0.883], ["O", 0.8215, 0.7864, 0.898], ["O", 0.1708, 0.4578, 0.4659], ["Sr", 0.0262, 0.854, 0.8498], ["O", 0.7102, 0.6463, 0.479], ["Sr", 0.7615, 0.0512, 0.5513], ["Sr", 0.7357, 0.8168, 0.608], ["Sr", 0.2346, 0.2341, 0.6829], ["O", 0.4716, 0.7044, 0.8259], ["O", 0.9446, 0.4359, 0.5956], ["O", 0.8256, 0.364, 0.7147], ["O", 0.7007, 0.0088, 0.4879]]}, "structure_after_r2scan": {"lattice_angstrom": [[10.9, 0.0, 0.0], [0.0, 10.9, 0.0], [0.0, 0.0, 37.55]], "sites_fractional": [["Ga", 0.0392, 0.0549, 0.3647], ["Ga", 0.266, 0.2614, 0.3591], ["Ga", 0.9504, 0.4608, 0.3635], ["Ga", 0.2997, 0.7976, 0.3692], ["Ga", 0.5186, 0.012, 0.3624], ["Ga", 0.7393, 0.2342, 0.3599], ["Ga", 0.4905, 0.4869, 0.3594], ["Ga", 0.7074, 0.7144, 0.3656], ["P", 0.1183, 0.3801, 0.3277], ["P", 0.3834, 0.1259, 0.3258], ["P", 0.1367, 0.8867, 0.332], ["P", 0.3724, 0.6353, 0.3288], ["P", 0.6224, 0.369, 0.3249], ["P", 0.8817, 0.1238, 0.326], ["P", 0.6268, 0.8694, 0.3271], ["P", 0.8631, 0.6203, 0.329], ["Ga", 0.001, 0.2521, 0.2898], ["Ga", 0.2528, 0.0015, 0.2907], ["Ga", 0.0021, 0.7522, 0.2935], ["Ga", 0.2471, 0.5058, 0.2918], ["Ga", 0.4999, 0.2494, 0.2886], ["Ga", 0.7534, 0.9957, 0.291], ["Ga", 0.4994, 0.7507, 0.2903], ["Ga", 0.7474, 0.4982, 0.2898], ["P", 0.125, 0.125, 0.254], ["P", 0.375, 0.375, 0.254], ["P", 0.125, 0.625, 0.254], ["P", 0.375, 0.875, 0.254], ["P", 0.625, 0.125, 0.254], ["P", 0.875, 0.375, 0.254], ["P", 0.625, 0.625, 0.254], ["P", 0.875, 0.875, 0.254], ["Ga", 0.0, 0.0, 0.2177], ["Ga", 0.25, 0.25, 0.2177], ["Ga", 0.0, 0.5, 0.2177], ["Ga", 0.25, 0.75, 0.2177], ["Ga", 0.5, 0.0, 0.2177], ["Ga", 0.75, 0.25, 0.2177], ["Ga", 0.5, 0.5, 0.2177], ["Ga", 0.75, 0.75, 0.2177], ["P", 0.125, 0.375, 0.1814], ["P", 0.375, 0.125, 0.1814], ["P", 0.125, 0.875, 0.1814], ["P", 0.375, 0.625, 0.1814], ["P", 0.625, 0.375, 0.1814], ["P", 0.875, 0.125, 0.1814], ["P", 0.625, 0.875, 0.1814], ["P", 0.875, 0.625, 0.1814], ["Ga", 0.0, 0.25, 0.1451], ["Ga", 0.25, 0.0, 0.1451], ["Ga", 0.0, 0.75, 0.1451], ["Ga", 0.25, 0.5, 0.1451], ["Ga", 0.5, 0.25, 0.1451], ["Ga", 0.75, 0.0, 0.1451], ["Ga", 0.5, 0.75, 0.1451], ["Ga", 0.75, 0.5, 0.1451], ["P", 0.125, 0.125, 0.1089], ["P", 0.375, 0.375, 0.1089], ["P", 0.125, 0.625, 0.1089], ["P", 0.375, 0.875, 0.1089], ["P", 0.625, 0.125, 0.1089], ["P", 0.875, 0.375, 0.1089], ["P", 0.625, 0.625, 0.1089], ["P", 0.875, 0.875, 0.1089], ["Ga", 0.0058, 0.0032, 0.072], ["Ga", 0.2521, 0.2481, 0.069], ["Ga", 0.9981, 0.5011, 0.0731], ["Ga", 0.2514, 0.7487, 0.0733], ["Ga", 0.5021, 0.9987, 0.072], ["Ga", 0.7484, 0.2507, 0.0721], ["Ga", 0.4971, 0.4933, 0.0711], ["Ga", 0.7509, 0.7488, 0.0746], ["P", 0.1156, 0.3814, 0.0342], ["P", 0.3896, 0.1155, 0.0301], ["P", 0.1343, 0.876, 0.0363], ["P", 0.3693, 0.621, 0.036], ["P", 0.6139, 0.3589, 0.033], ["P", 0.8851, 0.1371, 0.0363], ["P", 0.6306, 0.8686, 0.0379], ["P", 0.8702, 0.6275, 0.0378], ["Ga", 0.9611, 0.2987, 0.996], ["Ga", 0.2939, 0.9527, 0.9976], ["Ga", 0.994, 0.7594, 0.0035], ["Ga", 0.2104, 0.5343, 0.9992], ["Ga", 0.5509, 0.1901, 0.9889], ["Ga", 0.774, 0.9889, 0.0071], ["Ga", 0.5113, 0.7331, 0.0028], ["Ga", 0.7331, 0.5055, 0.0051], ["O", 0.0041, 0.237, 0.6572], ["O", 0.9014, 0.1154, 0.7527], ["O", 0.4881, 0.2449, 0.947], ["Sr", 0.2209, 0.516, 0.4097], ["O", 0.9374, 0.325, 0.8112], ["O", 0.1466, 0.9984, 0.8177], ["Sr", 0.1689, 0.5807, 0.9179], ["Sr", 0.8397, 0.1266, 0.8228], ["O", 0.3035, 0.1239, 0.8854], ["Sr", 0.6821, 0.9868, 0.7599], ["Sr", 0.8619, 0.7239, 0.7731], ["O", 0.1539, 0.973, 0.5778], ["Sr", 0.5954, 0.7068, 0.6825], ["O", 0.7615, 0.7807, 0.4076], ["Sr", 0.8889, 0.7305, 0.5038], ["O", 0.2323, 0.7384, 0.4107], ["Sr", 0.528, 0.7346, 0.4367], ["O", 0.6842, 0.4584, 0.8975], ["Sr", 0.5939, 0.8343, 0.5191], ["O", 0.8414, 0.4097, 0.977], ["Sr", 0.4072, 0.7886, 0.588], ["O", 0.5354, 0.9427, 0.8861], ["O", 0.2803, 0.4598, 0.961], ["Sr", 0.7045, 0.4957, 0.5979], ["O", 0.2522, 0.3559, 0.5663], ["O", 0.9409, 0.1712, 0.5542], ["O", 0.5119, 0.4211, 0.759], ["Sr", 0.132, 0.1837, 0.8495], ["O", 0.6302, 0.3047, 0.6319], ["Sr", 0.2796, 0.3147, 0.5006], ["O", 0.985, 0.4856, 0.8996], ["Sr", 0.9216, 0.4736, 0.668], ["Sr", 0.6583, 0.8851, 0.9367], ["O", 0.1567, 0.1641, 0.3861], ["O", 0.3678, 0.4187, 0.6729], ["Sr", 0.7717, 0.996, 0.4281], ["Sr", 0.2553, 0.2344, 0.9449], ["Sr", 0.8236, 0.5994, 0.9292], ["O", 0.096, 0.65, 0.9782], ["O", 0.4619, 0.8596, 0.6507], ["Sr", 0.1251, 0.5223, 0.5835], ["Sr", 0.6432, 0.2464, 0.4877], ["O", 0.9826, 0.9943, 0.4067], ["Sr", 0.903, 0.3718, 0.5302], ["Sr", 0.721, 0.3695, 0.7761], ["O", 0.4198, 0.7278, 0.4927], ["O", 0.8807, 0.878, 0.9808], ["O", 0.2141, 0.0137, 0.9588], ["Sr", 0.1348, 0.1878, 0.5926], ["O", 0.8442, 0.3427, 0.3842], ["Sr", 0.0027, 0.017, 0.9393], ["O", 0.95, 0.1123, 0.8813], ["Sr", 0.0488, 0.0155, 0.5197], ["O", 0.5612, 0.9489, 0.5746], ["Sr", 0.8295, 0.1469, 0.6932], ["Sr", 0.19, 0.9925, 0.4358], ["O", 0.1461, 0.1465, 0.4773], ["Sr", 0.4108, 0.9113, 0.7185], ["Sr", 0.3304, 0.9125, 0.9137], ["Sr", 0.3562, 0.9195, 0.8291], ["Sr", 0.0313, 0.8027, 0.5863], ["O", 0.3226, 0.1547, 0.6314], ["Sr", 0.0229, 0.2936, 0.4401], ["O", 0.6786, 0.7867, 0.7361], ["Sr", 0.8425, 0.2318, 0.6118], ["O", 0.8343, 0.3384, 0.4686], ["Sr", 0.5552, 0.4746, 0.8457], ["O", 0.8084, 0.8981, 0.8103], ["Sr", 0.5389, 0.6538, 0.7695], ["Sr", 0.3072, 0.4651, 0.7371], ["Sr", 0.0076, 0.3374, 0.7502], ["Sr", 0.1154, 0.0448, 0.7565], ["Sr", 0.4923, 0.4682, 0.9365], ["O", 0.8424, 0.8583, 0.5524], ["O", 0.1045, 0.4922, 0.706], ["O", 0.6734, 0.0765, 0.9745], ["O", 0.6421, 0.1128, 0.384], ["Sr", 0.8676, 0.3073, 0.9131], ["O", 0.4612, 0.9797, 0.7782], ["Sr", 0.2463, 0.9478, 0.6411], ["O", 0.3688, 0.3831, 0.3795], ["O", 0.7243, 0.5798, 0.8054], ["Sr", 0.5498, 0.5348, 0.5158], ["O", 0.5962, 0.5921, 0.3865], ["Sr", 0.5503, 0.0668, 0.6343], ["O", 0.2214, 0.0011, 0.7016], ["O", 0.7583, 0.6365, 0.6461], ["Sr", 0.9075, 0.5149, 0.841], ["O", 0.7666, 0.0299, 0.6301], ["O", 0.4176, 0.8453, 0.975], ["O", 0.4187, 0.9052, 0.39], ["O", 0.3953, 0.6803, 0.7201], ["O", 0.6172, 0.2351, 0.8227], ["O", 0.5884, 0.1381, 0.7165], ["O", 0.06, 0.656, 0.5383], ["O", 0.6249, 0.623, 0.9776], ["Sr", 0.5828, 0.347, 0.6939], ["Sr", 0.2548, 0.6239, 0.8389], ["Sr", 0.2558, 0.6171, 0.6731], ["O", 0.3636, 0.4863, 0.8808], ["Sr", 0.768, 0.5045, 0.4321], ["O", 0.9948, 0.5331, 0.4057], ["O", 0.4756, 0.372, 0.4812], ["O", 0.0202, 0.2277, 0.9558], ["O", 0.1993, 0.7758, 0.8816], ["O", 0.2061, 0.7069, 0.6173], ["Sr", 0.2017, 0.6744, 0.4888], ["Sr", 0.9963, 0.766, 0.409], ["Sr", 0.4503, 0.199, 0.7711], ["Sr", 0.4144, 0.341, 0.6123], ["Sr", 0.6591, 0.7992, 0.8478], ["O", 0.6921, 0.3578, 0.5432], ["O", 0.0495, 0.8369, 0.4701], ["O", 0.0332, 0.668, 0.8144], ["O", 0.2242, 0.2545, 0.7525], ["O", 0.5742, 0.6609, 0.5722], ["Sr", 0.5174, 0.1641, 0.8824], ["O", 0.7976, 0.7839, 0.8972], ["O", 0.162, 0.4582, 0.4668], ["Sr", 0.0078, 0.854, 0.85], ["O", 0.6928, 0.6518, 0.4787], ["Sr", 0.7462, 0.0558, 0.5513], ["Sr", 0.717, 0.8204, 0.6066], ["Sr", 0.2124, 0.2345, 0.6836], ["O", 0.4498, 0.7057, 0.8251], ["O", 0.9265, 0.4401, 0.5971], ["O", 0.8046, 0.3689, 0.7148], ["O", 0.6901, 0.0133, 0.4877]]}, "definitions": "The barrier for holes is the channel's valence edge less the insulator's, and that for electrons is the insulator's conduction edge less the channel's. By our own rule, the glass's valence edge passes over one filled level for every 20 anions, which in oxides usually puts it 0.2 to 0.7 eV under the highest, and with nitrogen can put it further. Its conduction edge passes over up to as many empty levels that are spread over fewer than ten atoms.", "run_times": ["r²SCAN and HSE06 on the channel's crystal in our DFT code (8 atoms): 15 s on 16 vCPUs (AMD EPYC).", "melt, quench and vibrations of the glass with PET-MAD, 6 runs (100 atoms): 852 to 1,405 s each on 4 vCPUs (AMD EPYC, Intel Xeon).", "r²SCAN relaxation of the glass in our DFT code, 6 runs (100 atoms): 129 to 1,080 s each on 16 vCPUs (AMD EPYC, Intel Xeon).", "levels of the glass in our DFT code, once with HSE06 and twice with dielectric-dependent PBE0, 6 runs (100 atoms): 289 to 394 s each on 16 vCPUs (AMD EPYC, Intel Xeon).", "melt and quench of the insulator on the channel with PET-MAD, 10 runs (216 atoms): 408 to 1,104 s each on 16 vCPUs (AMD EPYC, Intel Xeon).", "r²SCAN relaxation of the stack in our DFT code, 10 runs (216 atoms): 193 to 566 s each on 16 vCPUs (AMD EPYC, Intel Xeon)."]}